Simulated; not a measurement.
{"material": "amorphous Sn₅₅Zn₄₅ oxide", "family": "amorphous oxide semiconductors", "design": {"base": "Zn", "second": "Sn", "second_percent": 55, "third": null, "third_percent": 0, "fourth": null, "fourth_percent": 0}, "nominal_atomic_percent": {"O": 60.78, "Sn": 21.57, "Zn": 17.65}, "method": "One cell of this glass, which learned potentials quenched from the melt and DFT then relaxed. One cell's values scatter about the glass's. Springs kept the hot anions from pairing. So fast a quench leaves more disorder than a real glass has, and the composition may really crystallise or unmix. VASP then calculated the cells in r²SCAN+rVV10 at one k-point, without spin. A cell counts as relaxed if no force is over 0.15 eV/Å. A learned potential proposes how the ions follow a strain or a field, and directions in which it slides are pinned. That can leave one cell's modulus a fifth too high. The moduli are Voigt's averages, an upper bound. Neighbours are counted within 1.32 times the cation's usual distance to its three nearest anions, and their means are over the cations. The mean bond length averages each kind of bond's median. The formation energy is from the elements' crystals and molecules, whose runs had their own cutoff and k-meshes, with no correction. The electrons' responses are plain r²SCAN's. ε∞ is from our DFT code, by perturbation theory on a 3×3×3 mesh, with the cells as VASP had relaxed them. The ions' part of κ is VASP's, with Born charges from a finite field at one k-point. The spectrum is VASP's, of independent electrons on a 3×3×3 mesh, with the empty bands raised by HSE06's shift. Tauc's line is fitted where α is 30,000 to 200,000 per cm, and no gap is given where it ends well below the cells' lowest transitions. The index is at 633 nm, from our DFT code's ε∞, with that spectrum's dispersion.", "check_against_measurements": {"summary": "Against measurements on dense films and bulk glasses of oxides and oxynitrides, this method's mean error, and its root-mean-square error in a change, were: density 1% low and 5% (45 cases); Young's modulus 18% low and 21% (29 cases); index 1% high and 3% (34 cases); dielectric constant κ 3% low and 37% (76 cases); Tauc gap 13% low and 23% (31 cases, and 1 with no value). Over amorphous materials of all sorts, they were 1% high and 2% for 50 bond lengths, and 1% high and 13% for 53 coordination numbers. No formation energy or thermal conductivity was compared. Those cases had ε∞ from VASP's finite field at one k-point, so the index and κ with our DFT code's ε∞ haven't been compared with measurements.", "properties": {"density": {"bar": "met", "least_change_taken_as_resolved": "12%"}, "Young's modulus": {"bar": "missed, with an error in a change of 21% (23% among films), against a bar of 11% and 64% for predicting no change", "least_change_taken_as_resolved": "26%"}, "refractive index": {"bar": "missed, with an error in a change of 4.1% among films, against a bar of 3.5% and 19% for predicting no change", "least_change_taken_as_resolved": "7%"}, "dielectric constant κ": {"bar": "missed, with an error in a change of 37% (45% among films), against a bar of 15% and 90% for predicting no change", "least_change_taken_as_resolved": "57%"}, "mean bond length": {"bar": "missed, with an error in a change of 2.7% among films, against a bar of 2% and 22% for predicting no change", "least_change_taken_as_resolved": "4%"}, "mean coordination number": {"bar": "missed, with an error in a change of 13% (15% among films), against a bar of 10% and 69% for predicting no change", "least_change_taken_as_resolved": "17%"}}}, "atoms_in_the_cell": {"O": 62, "Sn": 22, "Zn": 18}, "density_g_per_cm3": 6.428, "youngs_modulus_gpa": 109.356, "mean_coordination": 5.4, "mean_bond_length_angstrom": 2.063, "formation_energy_ev_per_atom": -1.684, "static_dielectric_constant": 17.38, "refractive_index": 2.179, "bulk_modulus_gpa": 122.031, "shear_modulus_gpa": 40.483, "electronic_dielectric_constant": 4.453, "hse06_gap_between_levels_at_gamma_ev": 1.932, "failures": [], "structure_from_the_learned_potential": {"cubic_cell_side_angstrom": 10.737, "positions_angstrom": {"O": [[7.339, 9.956, 6.847], [9.922, 3.094, 2.042], [2.605, 1.683, 3.646], [4.552, 5.093, 7.346], [8.687, 6.042, 10.3], [7.372, 4.724, 7.107], [7.666, 2.67, 10.043], [7.705, 8.754, 3.695], [9.759, 0.808, 9.712], [2.897, 3.919, 5.525], [4.61, 9.865, 7.749], [4.456, 5.853, 0.503], [4.242, 9.539, 10.563], [4.783, 7.592, 5.888], [4.87, 1.701, 0.428], [6.37, 10.593, 2.069], [2.133, 6.119, 9.925], [1.521, 1.724, 0.971], [0.59, 5.354, 1.192], [0.131, 5.482, 5.077], [5.497, 7.492, 2.852], [9.478, 9.258, 1.485], [6.574, 7.298, 8.258], [1.635, 2.478, 7.191], [6.851, 10.66, 9.476], [7.846, 6.974, 5.679], [10.668, 3.53, 9.675], [3.048, 5.693, 3.337], [8.021, 1.843, 7.398], [3.734, 10.308, 2.217], [3.157, 3.764, 1.499], [8.493, 6.293, 2.179], [5.247, 2.182, 7.296], [6.022, 5.422, 4.475], [2.228, 10.285, 6.06], [2.599, 1.179, 9.312], [9.855, 3.462, 6.513], [1.161, 3.823, 3.487], [0.257, 7.871, 10.718], [3.203, 3.802, 9.206], [0.214, 7.223, 3.124], [2.631, 7.794, 1.395], [2.631, 8.404, 4.226], [9.075, 10.703, 4.595], [10.078, 6.278, 7.961], [1.71, 9.085, 8.367], [10.388, 0.51, 7.205], [5.079, 2.89, 3.651], [2.016, 7.08, 6.638], [6.58, 8.314, 0.238], [8.467, 1.091, 1.39], [3.978, 7.616, 8.85], [7.405, 1.904, 4.176], [9.274, 8.926, 8.766], [8.622, 4.654, 4.122], [10.442, 8.568, 5.792], [5.864, 4.405, 9.611], [0.097, 1.793, 4.706], [6.688, 3.829, 1.618], [4.783, 10.657, 4.85], [0.945, 10.355, 3.163], [1.557, 9.917, 0.332]], "Sn": [[7.319, 6.828, 3.681], [8.374, 10.395, 2.784], [0.752, 8.705, 1.883], [2.914, 10.452, 4.112], [3.278, 3.662, 3.53], [2.26, 8.179, 10.086], [2.573, 5.734, 1.319], [0.856, 3.527, 5.55], [3.115, 0.54, 0.404], [1.028, 7.287, 4.94], [4.133, 5.606, 9.281], [5.723, 8.916, 9.158], [10.179, 5.057, 2.814], [3.526, 3.199, 7.332], [6.92, 3.731, 3.59], [6.777, 1.145, 0.353], [6.099, 6.21, 6.552], [3.275, 8.598, 6.926], [5.161, 8.938, 1.587], [0.71, 1.893, 2.775], [8.596, 0.026, 8.194], [6.785, 3.186, 8.23]], "Zn": [[5.682, 1.032, 3.64], [8.442, 7.064, 8.65], [4.111, 7.058, 4.138], [7.481, 4.745, 0.147], [4.931, 3.733, 0.694], [0.159, 10.524, 5.401], [1.575, 0.394, 7.878], [10.31, 2.42, 8.112], [5.679, 0.24, 6.553], [10.679, 5.586, 9.901], [8.872, 1.862, 5.483], [8.413, 8.964, 5.57], [9.599, 2.402, 0.21], [0.123, 8.034, 7.69], [10.312, 9.79, 10.297], [9.219, 5.354, 6.379], [1.707, 2.86, 10.037], [8.509, 7.624, 0.716]]}}, "structure_relaxed_by_dft": {"cubic_cell_side_angstrom": 10.729, "positions_angstrom": {"O": [[7.323, 9.905, 6.869], [9.901, 3.096, 2.032], [2.589, 1.685, 3.655], [4.543, 5.103, 7.332], [8.681, 6.038, 10.298], [7.36, 4.712, 7.088], [7.675, 2.673, 10.01], [7.695, 8.748, 3.69], [9.767, 0.835, 9.679], [2.884, 3.917, 5.522], [4.617, 9.874, 7.743], [4.475, 5.852, 0.518], [4.235, 9.539, 10.543], [4.789, 7.6, 5.872], [4.867, 1.7, 0.419], [6.367, 10.582, 2.055], [2.153, 6.119, 9.917], [1.515, 1.725, 0.984], [0.595, 5.356, 1.193], [0.138, 5.473, 5.108], [5.473, 7.489, 2.842], [9.477, 9.246, 1.486], [6.565, 7.281, 8.256], [1.629, 2.472, 7.189], [6.864, 10.661, 9.481], [7.842, 6.956, 5.663], [10.679, 3.556, 9.675], [3.031, 5.688, 3.341], [7.95, 1.801, 7.349], [3.726, 10.309, 2.22], [3.146, 3.759, 1.492], [8.465, 6.272, 2.184], [5.223, 2.189, 7.277], [6.015, 5.407, 4.458], [2.233, 10.275, 6.056], [2.59, 1.189, 9.312], [9.838, 3.447, 6.543], [1.142, 3.818, 3.486], [0.274, 7.85, 10.713], [3.207, 3.813, 9.199], [0.198, 7.204, 3.131], [2.649, 7.794, 1.399], [2.604, 8.401, 4.193], [9.061, 10.687, 4.601], [10.078, 6.283, 7.957], [1.723, 9.083, 8.363], [10.377, 0.493, 7.189], [5.07, 2.9, 3.632], [2.041, 7.069, 6.632], [6.572, 8.311, 0.238], [8.489, 1.075, 1.376], [3.989, 7.619, 8.844], [7.398, 1.888, 4.152], [9.266, 8.925, 8.783], [8.638, 4.606, 4.124], [10.44, 8.552, 5.793], [5.867, 4.402, 9.597], [0.078, 1.795, 4.705], [6.704, 3.768, 1.593], [4.781, 10.654, 4.846], [0.928, 10.349, 3.166], [1.55, 9.914, 0.342]], "Sn": [[7.284, 6.835, 3.67], [8.367, 10.388, 2.784], [0.756, 8.687, 1.891], [2.911, 10.45, 4.11], [3.261, 3.658, 3.529], [2.267, 8.179, 10.081], [2.579, 5.732, 1.319], [0.837, 3.52, 5.555], [3.11, 0.546, 0.404], [1.03, 7.271, 4.946], [4.152, 5.612, 9.28], [5.74, 8.924, 9.14], [10.167, 5.052, 2.803], [3.512, 3.213, 7.327], [6.925, 3.719, 3.57], [6.785, 1.166, 0.36], [6.095, 6.207, 6.542], [3.289, 8.595, 6.932], [5.14, 8.937, 1.575], [0.687, 1.885, 2.776], [8.593, 0.028, 8.183], [6.775, 3.177, 8.209]], "Zn": [[5.667, 1.034, 3.62], [8.436, 7.062, 8.65], [4.093, 7.056, 4.135], [7.486, 4.722, 0.128], [4.927, 3.725, 0.699], [0.157, 10.514, 5.386], [1.576, 0.392, 7.873], [10.347, 2.411, 8.131], [5.699, 0.251, 6.543], [10.679, 5.605, 9.896], [8.85, 1.853, 5.49], [8.408, 8.943, 5.577], [9.607, 2.417, 0.199], [0.12, 8.045, 7.696], [10.304, 9.806, 10.306], [9.209, 5.346, 6.386], [1.719, 2.894, 10.076], [8.483, 7.617, 0.72]]}}, "run_times": ["melt and quench on the learned potential PET-MAD-S 1.6, 6 runs (102 atoms): 6,134 to 10,023 s each on 4 vCPUs (AMD EPYC, Intel Xeon).", "r²SCAN response to a field in our DFT code, 4 runs (102 atoms): 28 to 35 s each on one H100."]}